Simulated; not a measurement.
{"formula": "Ca2AgAu2", "space_group": "Immm", "property": "Mössbauer parameters", "of": {"nucleus": "197Au"}, "method": {"name": "r²SCAN", "program": "dft", "known_error": "Those of linear gold(I) were 11 to 38% too small, and those of square-planar gold(III) up to 1.9 mm/s off, most of all where the measured one is near zero."}, "notes": ["Spin–orbit coupling is left out, which can move the gradients at and beside Au. In our tests it moved some heavy elements' by next to nothing, and Bi's in Bi₂Se₃ by over half.", "The line was fitted to shifts from −1.47 to +2.45 mm/s, so one outside that range may be further off."], "values": {"sites": {"Au": {"isomer_shift_mm_per_s": null, "quadrupole_splitting_mm_per_s": 3.03, "Vzz_1e21_V_per_m2": 27.6, "asymmetry": 0.46, "Vzz_axis": "along c"}}}, "structure": {"cell": {"a": 4.258, "b": 6.577, "c": 8.382}, "sites": [["Ca", "4i", 0, 0, 0.2883], ["Ag", "2b", 0, 0.5, 0.5], ["Au", "4g", 0, 0.2871, 0]], "relaxed_in": "r²SCAN", "starting_structure": "a calculated one from the Open Quantum Materials Database"}, "ground_state": {"method": "r²SCAN", "program": "dft", "energy_above_hull_meV_per_atom": 22, "magnetic_order": "none"}, "notes_on_the_results": {"notes": ["The parameters are for atoms at rest. Velocities are for the γ ray of 77.3 keV. The splitting has the sign of eQVzz, for the ground level's tabulated quadrupole moment Q of +547 mb (Stone, IAEA, INDC(NDS)-0833, 2021).", "At Au the isomer shift comes out as +5.85 mm/s.", "By Löwdin's projections in the DFT code, Au's d orbitals hold 9.72 electrons, and dxy + dx²−y² − (dxz + dyz)/2 − dz² is +0.01, with z along the axis of Vzz. These counts move charge from anions to cations, so they compare only between sites with like neighbours, and to about 0.03 electron. A positive imbalance makes Vzz more positive, but uneven p orbitals, which aren't counted, often outweigh it.", "The isomer shift is against a source in Pt, from the density at the nucleus by a straight line that is fitted to the measured shifts of 12 sites. It misses those by nearly a fifth of their range, so the shift isn't given as a value."]}, "run_times": {"this_property": ["r²SCAN single point with electric field gradients (5 atoms, 3,600 k-points): 37 s on 4 vCPUs (Intel Xeon).", "r²SCAN single point with electric field gradients on a coarser k-mesh as a check (5 atoms, 1,728 k-points): 17 s on 4 vCPUs (Intel Xeon).", "r²SCAN single point (5 atoms, 768 k-points): 20 s on 4 vCPUs (AMD EPYC).", "Together these used 4.9 vCPU-minutes."]}}